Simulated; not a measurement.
{"formula": "TmNbO4", "space_group": "C2/c", "property": "phonon spectrum", "method": {"name": "harmonic phonons by finite displacements in r²SCAN", "program": "Our DFT code for the forces and phonopy 4.13 for the interpolation, with our own scripts for the force constants and sums", "known_error": "In our tests of r²SCAN on insulators without moments, the highest optical frequency at Γ, without any longitudinal shift, was typically 1.3% from the measured one (91 crystals) and the entropy at 298 K 1.2% (62), with nine in ten within about 6 and 4%, but one soft polar mode was 30% too low."}, "notes": ["The force constants are from frozen waves at 6 distinct wavevectors, on a superlattice that is at least 10 Å across.", "The LO–TO splitting is from Born charges and ε∞ found by perturbation theory in our DFT code with r²SCAN.", "The optical frequencies at Γ are without the shift of the longitudinal modes.", "The sums over the modes are given whether or not the crystal survives to each temperature, and leave out anharmonicity and thermal expansion.", "The sums also lack the part of the 4f electrons that are held in the core.", "An instability between the calculated wavevectors could be missed, as could a weak one to a uniform strain.", "The Debye temperature is that of a Debye spectrum with the same mean frequency, and can lie far from the usual one, which rests on the sound waves.", "The dispersion's lines are in the reciprocal axes of the conventional cell, and run from Γ up to the wave that doubles the primitive cell. A point with * is interpolated, which is least sure for the lowest branches, and can make a real mode imaginary. At ζ = 0 the longitudinal modes have their shift for that direction.", "Wavevectors q are in the reciprocal axes of the conventional cell. After ≡ comes the shortest equivalent one.", "Our tests of these vibrations against measurement had no crystal with a partly filled 4f shell in the core.", "The remaining notes are on the crystal's structure and ground state.", "Tm is calculated as trivalent, with its 4f electrons held in the core, so their moment and levels are left out. Its PAW file is pslibrary's, regenerated with an added f projector that was set by agreement with VASP.", "Tm's empty 4f level may really lie below the conduction band, and narrow the gap.", "The gap in r²SCAN is usually too narrow, unless a real 4f level lies inside it."], "values": {"has_imaginary_modes": false, "highest_frequency_cm-1": 847, "optical_frequencies_at_gamma_cm-1": [118, 119, 126, 148, 157, 167, 182, 186, 196, 196, 224, 239, 242, 289, 327, 342, 343, 345, 387, 390, 431, 447, 454, 477, 551, 585, 635, 661, 676, 695, 714, 792, 814], "highest_longitudinal_frequency_at_gamma_cm-1": 846, "frequencies_at_zone_boundary_cm-1": {"q = (1, 0, 0) ≡ (0, 1, 0)": [67, 67, 91, 92, 116, 134, 136, 137, 152, 157, 171, 188, 194, 219, 266, 271, 291, 305, 316, 332, 418, 429, 430, 430, 435, 451, 490, 521, 590, 661, 685, 712, 720, 738, 816, 824], "q = (1/2, 1/2, 0)": [69, 100, 107, 114, 123, 150, 158, 167, 173, 175, 177, 212, 216, 218, 235, 277, 285, 314, 327, 365, 380, 381, 417, 433, 451, 453, 486, 498, 614, 644, 647, 674, 735, 792, 812, 813], "q = (1/2, 1/2, 1/2)": [70, 92, 110, 115, 132, 135, 152, 159, 178, 187, 205, 207, 221, 239, 242, 272, 315, 328, 332, 345, 375, 382, 404, 446, 450, 464, 481, 495, 616, 624, 662, 672, 709, 788, 810, 847], "q = (0, 0, 1/2)": [97, 97, 108, 108, 118, 118, 147, 147, 207, 207, 224, 224, 234, 234, 278, 278, 335, 335, 340, 340, 374, 374, 403, 403, 452, 452, 483, 483, 618, 618, 672, 672, 749, 749, 810, 810], "q = (1, 0, 1/2)": [98, 98, 104, 104, 121, 121, 160, 160, 201, 201, 220, 220, 228, 228, 244, 244, 344, 344, 354, 354, 372, 372, 417, 417, 451, 451, 488, 488, 625, 625, 656, 656, 745, 745, 820, 820]}, "dispersion_cm-1": {"(ζ, 0, 0)": {"ζ = 0": [0, 0, 0, 118, 119, 126, 148, 157, 181, 182, 188, 196, 224, 239, 239, 242, 289, 327, 342, 343, 374, 390, 400, 431, 447, 454, 477, 551, 626, 635, 676, 695, 714, 792, 802, 814], "ζ = 1/2*": [64, 79, 114, 121, 129, 152, 155, 163, 171, 174, 180, 207, 215, 231, 236, 262, 276, 314, 334, 370, 370, 416, 421, 424, 433, 458, 481, 498, 620, 633, 657, 669, 747, 780, 809, 818], "ζ = 1": [67, 67, 91, 92, 116, 134, 136, 137, 152, 157, 171, 188, 194, 219, 266, 271, 291, 305, 316, 332, 418, 429, 430, 430, 435, 451, 490, 521, 590, 661, 685, 712, 720, 738, 816, 824]}, "(0, ζ, 0)": {"ζ = 0": [0, 0, 0, 118, 119, 126, 149, 157, 167, 182, 186, 196, 197, 224, 242, 285, 310, 327, 342, 343, 345, 387, 390, 431, 447, 477, 504, 559, 585, 661, 676, 695, 714, 749, 814, 825], "ζ = 1/2*": [39, 43, 81, 107, 113, 119, 140, 150, 162, 176, 176, 191, 196, 226, 246, 287, 308, 312, 318, 333, 369, 410, 415, 431, 447, 467, 498, 541, 587, 660, 681, 706, 713, 746, 814, 825], "ζ = 1": [67, 67, 91, 92, 116, 134, 136, 137, 152, 157, 171, 188, 194, 219, 266, 271, 291, 305, 316, 332, 418, 429, 430, 430, 435, 451, 490, 521, 590, 661, 685, 712, 720, 738, 816, 824]}, "(0, 0, ζ)": {"ζ = 0": [0, 0, 0, 118, 119, 126, 148, 164, 179, 182, 195, 196, 224, 239, 241, 242, 289, 327, 342, 343, 347, 390, 414, 431, 447, 454, 477, 551, 635, 658, 676, 695, 714, 792, 800, 814], "ζ = 1/4*": [61, 64, 110, 115, 130, 131, 148, 164, 182, 186, 206, 218, 225, 234, 244, 280, 297, 316, 336, 348, 364, 381, 415, 433, 438, 460, 467, 512, 627, 661, 667, 673, 715, 788, 809, 812], "ζ = 1/2": [97, 97, 108, 108, 118, 118, 147, 147, 207, 207, 224, 224, 234, 234, 278, 278, 335, 335, 340, 340, 374, 374, 403, 403, 452, 452, 483, 483, 618, 618, 672, 672, 749, 749, 810, 810]}}, "density_of_states": {"bin_width_cm-1": 50, "percent_of_modes": [1, 5, 13, 11, 11, 5, 9, 6, 8, 8, 2, 1, 5, 6, 3, 3, 6]}, "mean_frequency_cm-1": 367, "mean_frequency_by_element_cm-1": {"Tm": 134, "Nb": 266, "O": 450}, "debye_temperature_of_the_mean_frequency_K": 704, "widest_gap_cm-1": 26, "branch_groups": [{"branches": 28, "range_cm-1": [0, 559], "kinetic_energy_percent": {"O": 60, "Tm": 21, "Nb": 18}}, {"branches": 8, "range_cm-1": [585, 847], "kinetic_energy_percent": {"O": 89, "Nb": 11}}], "zero_point_energy_meV_per_atom": 68.2, "vibrational_free_energy_meV_per_atom": {"50 K": 68, "100 K": 67, "200 K": 57, "298 K": 41, "600 K": -46, "1000 K": -216}, "vibrational_entropy_J_per_K_mol_atoms": {"50 K": 1.2, "100 K": 4.9, "200 K": 12.8, "298 K": 19.6, "600 K": 34.4, "1000 K": 46.5}, "isochoric_heat_capacity_J_per_K_mol_atoms": {"50 K": 2.9, "100 K": 8.0, "200 K": 15.0, "298 K": 18.8, "600 K": 23.0, "1000 K": 24.2}, "isochoric_specific_heat_at_298_K_J_per_g_K": 0.347, "mean_on_site_force_constant_N_per_m": {"Tm": 219, "Nb": 598, "O": 229}, "rms_displacement_along_one_axis_at_298_K_Å": {"Tm": 0.064, "Nb": 0.061, "O": 0.08}, "rms_displacement_along_one_axis_at_0_K_Å": {"Tm": 0.03, "Nb": 0.032, "O": 0.055}, "rms_displacement_by_axis_at_298_K_Å": {"Tm": {"a": 0.065, "b": 0.064, "c": 0.066}, "Nb": {"a": 0.061, "b": 0.067, "c": 0.057}, "O": {"a": 0.081, "b": 0.079, "c": 0.082}}}, "structure": {"cell": {"a": 7.015, "b": 10.822, "c": 5.054, "beta": 132.14}, "sites": [["Tm", "4e", 0, 0.1281, 0.25], ["Nb", "4e", 0, 0.6097, 0.25], ["O", "8f", 0.1649, 0.2879, 0.663], ["O", "8f", 0.2499, 0.0322, 0.7934]], "relaxed_in": "r²SCAN", "starting_structure": "a calculated one from the Materials Project"}, "ground_state": {"method": "r²SCAN", "program": "our DFT code", "energy_above_hull_meV_per_atom": 0, "magnetic_order_without_4f_moments": "none"}, "notes_on_the_results": {"notes": ["The zone's boundary is listed only where a wave doubles the cell. The softest mode there has 51% of its kinetic energy on Tm, 33% on Nb and 16% on O. O moves furthest."]}, "run_times": {"this_property": ["Our DFT code, r²SCAN single point, 21 runs (12 atoms, 96 k-points): 15 to 34 s each on 4 vCPUs, summing to 7.3 min.", "Our DFT code, r²SCAN single point, 64 runs (24 atoms, 48 k-points): 11 to 20 s each on 16 vCPUs (AMD EPYC), summing to 15 min.", "Our DFT code, r²SCAN DFPT permittivity and Born charges with their ground state (12 atoms, 75 k-points, 144-point k-mesh for the field's response in a reduced basis, 768-point k-mesh for the sum of the electric susceptibility): 98 s on 16 vCPUs (AMD EPYC).", "phonopy, phonon spectrum and thermal properties from given force constants (12 atoms): 7 s on 4 vCPUs (AMD EPYC).", "phonopy, phonon density of states from given force constants (12 atoms): 5 s on 4 vCPUs (AMD EPYC).", "phonopy, phonon dispersion from given force constants (12 atoms): 2 s on 4 vCPUs (AMD EPYC).", "Together these used 5.1 vCPU-hours."]}}